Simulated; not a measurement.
{"formula": "Sc2Fe3Ir", "space_group": "R-3m", "property": "magnetic ground state among collinear orders", "method": {"name": "r²SCAN", "program": "dft", "known_error": "On metals of V to Ni other than oxides and halides in our tests, it told rightly whether a magnet has a net moment or is an antiferromagnet in 82 of 96, made strong magnets' net moments 14% too large on average, and gave moments to 13 of 22 that have no magnetic order. Its competing phases and elements may have used any of our builds. Put on one zero, their energies agreed within 0.13 meV per atom in nine of ten, but about one magnetic run in fifty ended in another state."}, "notes": ["The moments are spins alone, and a site's is that within a sphere whose radius is about 0.4 of its atom's shortest bond.", "The values with spin–orbit coupling rest on a further run, with no atom moved and the spins started along c. All the others leave it out.", "Moments that are too large can reverse the polarisation's sign, as they do in iron.", "In our tests r²SCAN made most magnetic metals' net moments too large, a few by over half. A weak moment can be several times too large, and even a large one may not be real."], "caution": "Some of these results are doubtful; see the notes after them.", "structure": {"cell": {"a": 4.999, "c": 12.701}, "sites": [["Sc", "6c", 0, 0, 0.3752], ["Fe", "9d", 0.5, 0, 0.5], ["Ir", "3a", 0, 0, 0]], "relaxed_in": "r²SCAN", "starting_structure": "a calculated one from the Alexandria database"}, "values": {"magnetic_order": "ferrimagnetic", "kind_of_order_is_decided_in_this_method": true, "net_moment_μB_per_formula_unit": 6.59, "magnetisation_T": 0.84, "site_moments_μB": {"Sc": -0.53, "Fe": 2.75, "Ir": 0.5}, "spin_polarisation_at_fermi_level_percent": -29, "with_spin_orbit": {"sizes_of_spin_moments_μB": {"Sc": 0.51, "Fe": 2.77, "Ir": 0.51}, "net_spin_moment_μB_per_formula_unit": 6.75}, "without_it_on_the_same_k_points": {"sizes_of_spin_moments_μB": {"Sc": 0.51, "Fe": 2.78, "Ir": 0.52}, "net_spin_moment_μB_per_formula_unit": 6.78}, "list_of_orders": [{"order": "parallel spins on Fe with Sc opposed", "energy_meV_per_magnetic_atom": 0}, {"order": "spins opposed in none of the Fe–Fe pairs at 2.50 Å and half at 4.47 Å", "energy_meV_per_magnetic_atom": 86}, {"order": "spins opposed in none of the Fe–Fe pairs at 2.50 Å and all at 4.47 Å", "energy_meV_per_magnetic_atom": 176}, {"order": "spins opposed in 1/3 of the Fe–Fe pairs at 2.50 Å and 1/3 at 4.47 Å", "energy_meV_per_magnetic_atom": 191}]}, "ground_state": {"method": "r²SCAN", "program": "dft", "energy_above_hull_meV_per_atom": 0}, "notes_on_the_results": {"notes": ["By their coarse meshes of k-points, the list's energies can be several meV off.", "The polarisation is averaged over about 0.1 eV, and is negative since it favours the minority spin.", "This is the lowest state found from 11 collinear starts. The list's distances and energies, per Fe, are from rougher runs with fewer k-points, on the structure relaxed from parallel spins. With the two compared states relaxed and with the full k-points, the best other state of short period whose large spins aren't parallel (spins opposed in none of the pairs at 2.50 Å and all at 4.47 Å) lies 176 meV per Fe higher. An order that turns over less often, as with two layers up and two down, or unevenly, as with one spin in four, lies closer to parallel spins, at +85 meV per Fe with the full k-points, but isn't counted as the best other state. The list leaves out further states, from +217 up."]}}